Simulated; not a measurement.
{"series": "Guests put into the same voids of amorphous Cu₅₀Zr₅₀, in which only the guest changes", "guest": "Al", "host": "amorphous Cu₅₀Zr₅₀", "what": "One extra Al atom, put in turn into each cell's roomiest void and the roomiest that lies 4.5 Å or more from that, and the lowest way that was found out of the place in which it comes to rest. That can be the site of a host atom, which it has pushed away. These are single hops, often uphill or with neighbours moving too, and not a path across the film.", "method": "Plane-wave PAW DFT in our DFT code, in neutral cells at the host's own lattice, with a Gaussian smearing of 0.1 eV and no vibrational terms. r²SCAN relaxed the atoms to about 0.025 eV/Å, and ran climbing-image elastic bands to 0.06, at the one k-point (¼, ¼, ¼) and without the program's default test that a top has only one unstable direction. Its energies are single points with a search for lower electronic states, on a shifted 2×2×2 mesh, with a smooth cutoff centred on 510 eV, and are extrapolated to no smearing. PBEsol and RPBE have the same structures, scaled to the host's volume in that functional, with no relaxation or search of their own, so a very low barrier can come out negative. They start from r²SCAN's state, or for a foreign guest from V to Ni afresh, with a moment on it.", "search": "The learned potential PET-MAD-S 1.6 let the guest fall, up to six times, to any lower state that it found within 2 Å or behind a barrier under 0.3 eV. It then pulled it in up to 16 directions until it rested in a well 2 Å or more away, and relaxed up to six of those paths. r²SCAN ran up to four of the lowest. From r²SCAN's start, another learned potential then made bands to up to 32 points around the guest, and r²SCAN ran up to three of the lowest. Where r²SCAN met a lower start, both searches proposed again from there, for up to six rounds in all. r²SCAN's lowest band from the last start that moves the guest 1.8 Å or more is given, with any that ends in a well preferred.", "definitions": "The solution energy is the cell's with the guest, less the host's and that of an atom of the guest's element. Where the host relaxed to a lower state once the guest was taken out, that state is the reference (host_settled_by_eV). The barrier is the path's top over its start, and the top over the element is the sum of those two. Any settling of the glass along the path counts in its top and end. An element's reference is its crystal, relaxed in each functional: face-centred cubic Al. A rate is (kT/h) exp(−barrier/kT), with that prefactor assumed, for a guest that is already at the start. It ignores the hop back, and so is no rate of diffusion. Neighbours lie within 0.45 Å of the sum of the two covalent radii. Charges and volumes are Bader's, and are null where the program warned of unstable basins at or beside the guest, and for Be, whose charges proved erratic. Moments are Hirshfeld's, and in a host that is otherwise no magnet a small one on the cell alone may be an artefact. atoms_near lists those within 3.6 Å of the guest, by their x, y and z from it in Å. band is at the one k-point, and gives each image's distance of the guest from its start in Å, and its energy in eV. Of the other bands, an unfinished one was usually stopped as too high, so its top is no saddle, and one to no well ends under 0.05 eV below its top. band's_warnings are the program's own codes. estimated_change_at_a_relaxed_volume_eV comes from the pressures and the bulk modulus, and isn't included in any value.", "lab_check": "This missed its check. In 16 scored cases in glasses of metals alone, the main method's mean barrier was on average 48% from the measured activation energy of diffusion (Hahn et al., 1987; Dörner and Mehrer, 1991; Sharma et al., 1994; Faupel et al., 2003; Rigoni et al., 2024), and too low in all, where our mark was 20%. So these single hops' barriers and rates shouldn't be taken for those of long-range diffusion. Changes between guests in one glass were off by a mean of 0.18 eV, or 65% of their measured size, and 8 of the 8 over 0.3 eV had the right sign. Ag's mean barrier in CuZr was 32% over a doubtful measurement that we had set aside beforehand. No solution energy was checked.", "known_errors": "Sites differ, so in nitrides and carbides a case's mean solution energy has a standard error of about 0.24 eV (34% of its typical size), and its mean barrier one of 0.23 eV (18%). In other hosts those are 0.16 eV (26%) and 0.18 eV (16%). A missed path leaves a barrier too high, and a missed site leaves a solution energy too high and usually its barrier too low. A settling of the glass that no run exposed counts as binding, and leaves a solution energy too low. The later rounds of the search lowered the first round's top by over 0.1 eV in 161 of 791 voids. In 5% of hops the motion across the top is chiefly the host's, so the barrier of the guest's own step may differ. In 15 cases, a search twice as hard from another seed moved 90 solution energies by a mean of 0.24 eV (31% of their mean size): 22 down and 14 up by over 0.1 eV, and at worst by 2.0. It moved 88 barriers by a mean of 0.29 eV (22% of their mean size): 22 down and 24 up by over 0.1 eV, and at worst by 2.5. It moved those 15 cases' mean barriers by a mean of 0.16 eV (12% of their mean size). Going from the one k-point to the mesh moved 1309 barriers of voids and vacancies by a mean of 0.05 eV (5% of their mean size), and a 3×3×3 mesh then moved 16 voids' barriers by a mean of 0.02 eV (1% of their mean size). VASP's r²SCAN, on the same structures, differed from 23 barriers by a mean of 0.005 eV (0.5% of their mean size). The test of a top's order left 13 voids' barriers unchanged, 12 of them in metallic glasses. Three more, in trial cells of nitrides, gave no comparison, as the repeat found a lower start. No larger cell was tried.", "the_host": {"cells": "3 periodic cells with no surface, chosen from four or five for a low energy and no strong Bragg peak, though so small a cell can be partly ordered or demixed. Learned potentials quenched them from the melt (NEP89, under 1 GPa, at about 1 and 6 K/ps). The learned PET-MAD-S 1.6 annealed each briefly and kept whichever of 530 or more local disturbances, swaps of unlike atoms among them, lowered it, and r²SCAN relaxed it to about zero stress. Such a glass can still settle further, and a deposited film can be more porous, less pure or crystalline.", "atoms_in_a_cell": {"Cu": 50, "Zr": 50}, "in_r²SCAN_without_spin": {"density_g_cm3": 7.39, "one_cell's_rough_bulk_modulus_GPa": 120, "states_at_the_Fermi_level_per_eV_and_atom": 0.82}}, "over_the_voids": {"solution_energy_eV": {"count": 6, "mean": {"r²SCAN": -0.32, "PBEsol": -0.19, "RPBE": -0.24}, "r²SCAN's_range": [-0.47, -0.03], "r²SCAN's_standard_error": 0.06, "methods'_agreement_beyond_0.05_eV": {"on_each_member's_sign": {"agree": 5, "disagree": 0, "too_close_to_tell": 1}, "on_each_pair's_order": {"agree": 10, "disagree": 0, "too_close_to_tell": 5}}}, "barrier_eV": {"count": 6, "mean": {"r²SCAN": 0.76, "PBEsol": 0.67, "RPBE": 0.64}, "r²SCAN's_range": [0.5, 1.11], "r²SCAN's_standard_error": 0.09, "methods'_agreement_beyond_0.05_eV": {"on_each_member's_sign": {"agree": 6, "disagree": 0}, "on_each_pair's_order": {"agree": 8, "disagree": 4, "too_close_to_tell": 3}}}, "top_over_the_element_eV": {"count": 6, "mean": {"r²SCAN": 0.44, "PBEsol": 0.47, "RPBE": 0.4}, "r²SCAN's_range": [0.17, 0.79], "r²SCAN's_standard_error": 0.1, "methods'_agreement_beyond_0.05_eV": {"on_each_member's_sign": {"agree": 6, "disagree": 0}, "on_each_pair's_order": {"agree": 11, "disagree": 1, "too_close_to_tell": 3}}}}, "voids": [{"cell": 1, "solution_energy_eV": {"r²SCAN": -0.03, "PBEsol": 0.11, "RPBE": -0.03}, "barrier_eV": {"r²SCAN": 0.71, "PBEsol": 0.47, "RPBE": 0.59}, "top_over_the_element_eV": {"r²SCAN": 0.68, "PBEsol": 0.58, "RPBE": 0.55}, "end_over_start_eV": {"r²SCAN": -0.85, "PBEsol": -0.84, "RPBE": -0.79}, "log10_of_the_hop's_rate_per_s": {"100 °C": {"r²SCAN": 3.3, "PBEsol": 6.5, "RPBE": 4.9, "spread": 3.2}, "400 °C": {"r²SCAN": 7.8, "PBEsol": 9.6, "RPBE": 8.7, "spread": 1.8}}, "in_r²SCAN": {"start's_distance_from_the_void_Å": 0.1, "at_the_start": {"neighbours": {"Zr": {"count": 8, "shortest_Å": 2.65, "mean_Å": 2.82}}, "charge_e": -1.42, "volume_Å³": 22.9, "moment_μB": 0.0, "atoms_near": "Zr 0.09 0.33 2.63; Zr -1.34 1.97 -1.23; Zr 2.52 -0.72 0.62; Zr 0.19 -1.97 -1.87; Zr -2.69 -0.83 -0.08; Zr 1.68 0.83 -2.29; Zr 1.65 2.34 0.86; Zr -0.48 -2.62 1.53; Cu -1.30 -0.06 -2.96"}, "host_atoms_displaced_over_1_Å_at_the_start": {}, "rise_in_the_cell's_pressure_on_insertion_GPa": 1.41, "estimated_change_at_a_relaxed_volume_eV": {"solution_energy": -0.09, "barrier": 0.01}, "at_the_top": {"neighbours": {"Cu": {"count": 2, "shortest_Å": 2.51, "mean_Å": 2.68}, "Zr": {"count": 7, "shortest_Å": 2.66, "mean_Å": 2.95}}, "charge_e": -0.58, "volume_Å³": 20.9, "moment_μB": 0.0, "atoms_near": "Cu 0.55 0.87 -2.28; Zr -1.85 -0.37 1.87; Zr 2.09 -1.17 -1.24; Zr 0.77 2.68 -0.23; Cu -1.84 1.06 -1.92; Zr -1.34 -1.59 -2.16; Zr -0.14 -3.07 0.02; Zr 1.02 -1.88 2.24; Zr 1.53 1.09 2.72"}, "moving_most_across_the_top": "the guest", "at_the_end": {"neighbours": {"Cu": {"count": 3, "shortest_Å": 2.4, "mean_Å": 2.55}, "Zr": {"count": 6, "shortest_Å": 2.74, "mean_Å": 2.87}}, "charge_e": -0.32, "volume_Å³": 17.9, "moment_μB": 0.0}, "jump_Å": 3.07, "neighbours_left_behind": 5, "other_atoms_that_moved_over_1_Å": ["Zr 1.7", "Zr 1.2", "Cu 1.2"], "band": [[0.0, 0.0], [0.4, 0.22], [0.9, 0.44], [1.4, 0.54], [2.0, 0.66], [2.7, 0.54], [3.1, 0.34], [3.2, -0.03], [3.2, -0.36], [3.1, -0.6], [3.1, -0.82]], "other_bands'_tops_eV": ["0.66", "0.78", "0.83", "0.87", "0.83 (unfinished)"], "moved_with_spin": false, "rise_in_the_cell's_pressure_from_start_to_top_GPa": -0.12}}, {"cell": 1, "solution_energy_eV": {"r²SCAN": -0.33, "PBEsol": -0.14, "RPBE": -0.16}, "barrier_eV": {"r²SCAN": 1.11, "PBEsol": 0.9, "RPBE": 0.77}, "top_over_the_element_eV": {"r²SCAN": 0.79, "PBEsol": 0.76, "RPBE": 0.6}, "end_over_start_eV": {"r²SCAN": 0.64, "PBEsol": 0.45, "RPBE": 0.35}, "log10_of_the_hop's_rate_per_s": {"100 °C": {"r²SCAN": -2.2, "PBEsol": 0.7, "RPBE": 2.5, "spread": 4.7}, "400 °C": {"r²SCAN": 4.8, "PBEsol": 6.4, "RPBE": 7.4, "spread": 2.6}}, "in_r²SCAN": {"start's_distance_from_the_void_Å": 1.4, "at_the_start": {"neighbours": {"Cu": {"count": 4, "shortest_Å": 2.32, "mean_Å": 2.54}, "Zr": {"count": 7, "shortest_Å": 2.72, "mean_Å": 2.98}}, "charge_e": 0.54, "volume_Å³": 12.9, "moment_μB": 0.0, "cell's_moment_μB": 1.7, "atoms_near": "Cu -2.31 -0.10 0.13; Cu 1.34 -1.21 1.68; Cu 0.71 2.00 -1.45; Zr 2.66 0.53 -0.05; Zr -1.41 2.40 0.25; Cu -1.61 -1.88 -1.33; Zr -1.10 -2.32 1.30; Zr 1.38 -2.22 -1.33; Zr -1.31 0.55 -2.63; Zr 1.26 1.56 2.54; Cu 1.72 0.18 -2.75; Zr -1.56 0.22 2.90"}, "host_atoms_displaced_over_1_Å_at_the_start": {"Cu": 2, "Zr": 1}, "rise_in_the_cell's_pressure_on_insertion_GPa": 1.26, "estimated_change_at_a_relaxed_volume_eV": {"solution_energy": -0.07, "barrier": -0.02}, "at_the_top": {"neighbours": {"Cu": {"count": 5, "shortest_Å": 2.42, "mean_Å": 2.6}, "Zr": {"count": 4, "shortest_Å": 2.76, "mean_Å": 2.83}}, "charge_e": 0.53, "volume_Å³": 13.2, "moment_μB": 0.0, "atoms_near": "Cu -1.81 -1.42 -0.76; Cu 0.68 0.74 -2.31; Cu -1.17 1.30 1.95; Cu 1.96 1.75 -0.33; Zr 1.77 0.15 2.12; Cu -0.43 2.76 -0.06; Zr -2.20 1.15 -1.28; Zr 2.46 -0.97 -0.95; Zr -1.50 -1.46 2.06; Cu 1.37 -2.55 0.89; Cu 0.97 2.75 1.90; Cu -3.51 -0.18 0.72"}, "moving_most_across_the_top": "the guest", "at_the_end": {"neighbours": {"Cu": {"count": 6, "shortest_Å": 2.41, "mean_Å": 2.53}, "Zr": {"count": 4, "shortest_Å": 2.69, "mean_Å": 2.81}}, "charge_e": 0.64, "volume_Å³": 11.8, "moment_μB": 0.0, "cell's_moment_μB": 1.0}, "jump_Å": 2.27, "neighbours_left_behind": 5, "other_atoms_that_moved_over_1_Å": ["Cu 2.0"], "band": [[0.0, 0.0], [0.0, 0.08], [0.1, 0.28], [0.3, 0.5], [0.8, 0.81], [1.3, 1.02], [1.6, 1.06], [2.0, 1.0], [2.2, 0.94], [2.3, 0.8], [2.3, 0.71]], "other_bands'_tops_eV": ["1.06", "1.06", "1.06", "1.06", "1.61 (unfinished)"], "moved_with_spin": false, "rise_in_the_cell's_pressure_from_start_to_top_GPa": 0.15}}, {"cell": 2, "solution_energy_eV": {"r²SCAN": -0.47, "PBEsol": -0.44, "RPBE": -0.47}, "barrier_eV": {"r²SCAN": 0.96, "PBEsol": 0.99, "RPBE": 0.95}, "top_over_the_element_eV": {"r²SCAN": 0.49, "PBEsol": 0.55, "RPBE": 0.48}, "end_over_start_eV": {"r²SCAN": 0.78, "PBEsol": 0.77, "RPBE": 0.81}, "log10_of_the_hop's_rate_per_s": {"100 °C": {"r²SCAN": -0.1, "PBEsol": -0.5, "RPBE": 0.1, "spread": 0.6}, "400 °C": {"r²SCAN": 6.0, "PBEsol": 5.7, "RPBE": 6.0, "spread": 0.3}}, "in_r²SCAN": {"start's_distance_from_the_void_Å": 0.3, "at_the_start": {"neighbours": {"Cu": {"count": 3, "shortest_Å": 2.43, "mean_Å": 2.59}, "Zr": {"count": 6, "shortest_Å": 2.73, "mean_Å": 2.81}}, "charge_e": null, "moment_μB": 0.0, "cell's_moment_μB": 1.5, "atoms_near": "Cu -0.47 -1.10 -2.12; Cu 0.17 -1.61 1.83; Zr -0.58 0.93 2.50; Zr 2.31 -1.33 -0.65; Zr 1.04 1.25 -2.27; Zr -2.20 1.55 -0.85; Zr -2.19 -1.80 -0.04; Cu -0.07 2.89 0.17; Zr 2.21 1.70 0.81; Cu 0.16 -3.12 -0.39"}, "host_atoms_displaced_over_1_Å_at_the_start": {}, "rise_in_the_cell's_pressure_on_insertion_GPa": 0.95, "estimated_change_at_a_relaxed_volume_eV": {"solution_energy": -0.04, "barrier": -0.02}, "at_the_top": {"neighbours": {"Cu": {"count": 5, "shortest_Å": 2.41, "mean_Å": 2.61}, "Zr": {"count": 6, "shortest_Å": 2.73, "mean_Å": 2.96}}, "charge_e": null, "moment_μB": 0.0, "cell's_moment_μB": 2.1, "atoms_near": "Cu -2.39 -0.04 -0.26; Cu 1.30 -2.12 0.08; Cu 0.89 2.15 -1.19; Cu -1.07 -2.08 1.23; Zr 1.04 -0.77 2.41; Zr -1.13 0.75 -2.43; Zr 2.80 0.57 -0.40; Cu 0.30 1.74 2.29; Zr -1.45 2.47 0.51; Zr -1.07 -2.56 -1.35; Zr -2.19 -0.13 2.58"}, "moving_most_across_the_top": "Cu, 2.5 Å from the guest", "at_the_end": {"neighbours": {"Cu": {"count": 5, "shortest_Å": 2.41, "mean_Å": 2.56}, "Zr": {"count": 6, "shortest_Å": 2.72, "mean_Å": 2.96}}, "charge_e": null, "moment_μB": 0.0, "cell's_moment_μB": 1.8}, "jump_Å": 2.21, "neighbours_left_behind": 4, "other_atoms_that_moved_over_1_Å": ["Zr 1.9", "Cu 1.6"], "band": [[0.0, 0.0], [0.1, 0.13], [0.3, 0.27], [0.5, 0.39], [0.9, 0.71], [1.5, 0.95], [1.8, 1.02], [1.9, 0.99], [2.1, 0.84], [2.2, 0.75]], "other_bands'_tops_eV": ["1.26 (unfinished)", "1.26 (unfinished)", "1.38 (unfinished)", "1.61 (unfinished)", "1.69 (unfinished)"], "proposed_paths_that_gave_no_band": 1, "moved_with_spin": false, "rise_in_the_cell's_pressure_from_start_to_top_GPa": 0.23}}, {"cell": 2, "took_the_site_of_a_host_atom": "Cu", "doubts": ["Some of these results are doubtful; see the notes after them."], "solution_energy_eV": {"r²SCAN": -0.34, "PBEsol": -0.27, "RPBE": -0.3}, "barrier_eV": {"r²SCAN": 0.67, "PBEsol": 0.58, "RPBE": 0.52}, "top_over_the_element_eV": {"r²SCAN": 0.33, "PBEsol": 0.3, "RPBE": 0.23}, "end_over_start_eV": {"r²SCAN": 0.24, "PBEsol": 0.23, "RPBE": 0.16}, "log10_of_the_hop's_rate_per_s": {"100 °C": {"r²SCAN": 3.8, "PBEsol": 5.1, "RPBE": 5.8, "spread": 2.0}, "400 °C": {"r²SCAN": 8.1, "PBEsol": 8.8, "RPBE": 9.2, "spread": 1.1}}, "host_settled_by_eV": {"r²SCAN": 0.06}, "in_r²SCAN": {"start's_distance_from_the_void_Å": 2.2, "at_the_start": {"neighbours": {"Cu": {"count": 4, "shortest_Å": 2.32, "mean_Å": 2.61}, "Zr": {"count": 7, "shortest_Å": 2.72, "mean_Å": 2.99}}, "charge_e": null, "moment_μB": 0.0, "cell's_moment_μB": 0.8, "atoms_near": "Cu -0.10 1.84 1.40; Cu 1.36 -0.56 2.16; Cu -2.36 -1.33 -0.14; Zr 0.27 -1.24 -2.41; Cu 2.00 0.91 -1.76; Zr 2.52 -1.42 -0.20; Zr -0.34 -2.94 0.27; Zr -1.25 -0.81 2.59; Zr -2.62 1.39 0.48; Zr 0.24 2.80 -1.17; Zr 2.53 1.70 1.28"}, "host_atoms_displaced_over_1_Å_at_the_start": {"Cu": 2, "Zr": 1}, "rise_in_the_cell's_pressure_on_insertion_GPa": 1.2, "estimated_change_at_a_relaxed_volume_eV": {"solution_energy": -0.07, "barrier": 0.0}, "at_the_top": {"neighbours": {"Cu": {"count": 4, "shortest_Å": 2.38, "mean_Å": 2.7}, "Zr": {"count": 7, "shortest_Å": 2.74, "mean_Å": 3.05}}, "charge_e": null, "moment_μB": 0.0, "cell's_moment_μB": 1.8, "atoms_near": "Cu 0.53 1.32 1.91; Cu -2.03 -1.51 0.53; Zr 0.96 -1.50 -2.08; Cu -0.09 1.06 -2.70; Zr -2.33 1.12 1.32; Cu -2.02 1.70 -1.30; Zr 0.86 2.75 -0.79; Zr 0.20 -2.88 0.77; Cu 2.56 0.83 -1.33; Zr 2.84 -1.31 0.36; Zr -2.26 -0.81 -2.17; Zr -0.66 -1.01 3.13; Cu 1.94 -0.68 2.76"}, "moving_most_across_the_top": "Cu, 6.3 Å from the guest", "at_the_end": {"neighbours": {"Cu": {"count": 5, "shortest_Å": 2.33, "mean_Å": 2.54}, "Zr": {"count": 5, "shortest_Å": 2.82, "mean_Å": 2.92}}, "charge_e": 0.61, "volume_Å³": 12.2, "moment_μB": 0.0, "cell's_moment_μB": 0.5}, "jump_Å": 2.39, "neighbours_left_behind": 6, "other_atoms_that_moved_over_1_Å": ["Cu 2.2", "Cu 1.7", "Zr 1.3", "Zr 1.3"], "band": [[0.0, 0.0], [0.3, 0.11], [0.7, 0.43], [0.8, 0.64], [0.9, 0.4], [1.0, 0.26], [0.9, 0.21], [1.3, 0.36], [1.8, 0.54], [2.1, 0.34], [2.4, 0.19]], "other_bands'_tops_eV": ["0.85", "0.85", "0.85", "1.51 (unfinished)", "1.79 (unfinished)"], "moved_with_spin": false, "rise_in_the_cell's_pressure_from_start_to_top_GPa": -0.01}, "notes_on_the_results": {"doubts": ["The motion across the top is chiefly that of other atoms, so the barrier of the hopping atom's own step may differ."]}}, {"cell": 3, "solution_energy_eV": {"r²SCAN": -0.3, "PBEsol": -0.17, "RPBE": -0.19}, "barrier_eV": {"r²SCAN": 0.5, "PBEsol": 0.58, "RPBE": 0.48}, "top_over_the_element_eV": {"r²SCAN": 0.21, "PBEsol": 0.41, "RPBE": 0.29}, "end_over_start_eV": {"r²SCAN": -0.04, "PBEsol": 0.1, "RPBE": -0.02}, "log10_of_the_hop's_rate_per_s": {"100 °C": {"r²SCAN": 6.1, "PBEsol": 5.1, "RPBE": 6.4, "spread": 1.3}, "400 °C": {"r²SCAN": 9.4, "PBEsol": 8.8, "RPBE": 9.6, "spread": 0.8}}, "in_r²SCAN": {"start's_distance_from_the_void_Å": 1.2, "at_the_start": {"neighbours": {"Cu": {"count": 3, "shortest_Å": 2.35, "mean_Å": 2.57}, "Zr": {"count": 6, "shortest_Å": 2.7, "mean_Å": 2.87}}, "charge_e": null, "moment_μB": 0.0, "cell's_moment_μB": 0.5, "atoms_near": "Cu -1.17 -0.49 1.97; Cu -0.82 1.64 -1.81; Zr 1.90 1.70 -0.88; Cu 1.34 -0.97 2.26; Zr 2.09 -1.92 -0.18; Zr -2.66 1.06 0.22; Zr -1.07 -2.45 -1.06; Zr 0.73 -0.61 -2.76; Zr 1.17 1.74 2.12; Cu -0.49 2.96 0.27; Cu -0.33 -2.67 1.36; Cu -2.13 -0.36 -2.21; Cu -1.53 1.96 2.55"}, "host_atoms_displaced_over_1_Å_at_the_start": {"Cu": 1}, "rise_in_the_cell's_pressure_on_insertion_GPa": 1.26, "estimated_change_at_a_relaxed_volume_eV": {"solution_energy": -0.07, "barrier": -0.03}, "at_the_top": {"neighbours": {"Cu": {"count": 5, "shortest_Å": 2.34, "mean_Å": 2.56}, "Zr": {"count": 5, "shortest_Å": 2.8, "mean_Å": 2.87}}, "charge_e": null, "moment_μB": 0.0, "cell's_moment_μB": 3.0, "atoms_near": "Cu -0.25 0.35 2.30; Cu -1.43 0.00 -2.04; Cu 0.20 -2.08 1.41; Cu -0.42 2.17 -1.43; Cu -2.14 -0.88 1.58; Zr 1.39 -0.11 -2.43; Zr -0.28 -2.42 -1.40; Zr -2.06 1.82 0.74; Zr 2.13 1.98 -0.35; Zr 2.67 -1.28 0.22; Cu 2.03 -0.32 2.63"}, "moving_most_across_the_top": "the guest", "at_the_end": {"neighbours": {"Cu": {"count": 4, "shortest_Å": 2.47, "mean_Å": 2.51}, "Zr": {"count": 7, "shortest_Å": 2.86, "mean_Å": 3.01}}, "charge_e": 0.26, "volume_Å³": 14.5, "moment_μB": 0.0, "cell's_moment_μB": 2.8}, "jump_Å": 2.19, "neighbours_left_behind": 4, "other_atoms_that_moved_over_1_Å": ["Cu 2.8", "Zr 2.2", "Cu 2.2", "Cu 1.6", "Zr 1.2", "Zr 1.0"], "band": [[0.0, 0.0], [0.4, 0.25], [0.9, 0.52], [1.3, 0.33], [1.5, 0.14], [1.6, 0.11], [2.0, 0.29], [2.1, 0.34], [2.1, 0.33], [2.1, 0.2], [2.2, -0.06]], "other_bands'_tops_eV": ["0.72", "0.72", "1.09", "1.09"], "moved_with_spin": false, "rise_in_the_cell's_pressure_from_start_to_top_GPa": 0.21}}, {"cell": 3, "solution_energy_eV": {"r²SCAN": -0.44, "PBEsol": -0.24, "RPBE": -0.32}, "barrier_eV": {"r²SCAN": 0.62, "PBEsol": 0.47, "RPBE": 0.53}, "top_over_the_element_eV": {"r²SCAN": 0.17, "PBEsol": 0.23, "RPBE": 0.22}, "end_over_start_eV": {"r²SCAN": -0.02, "PBEsol": -0.25, "RPBE": -0.15}, "log10_of_the_hop's_rate_per_s": {"100 °C": {"r²SCAN": 4.6, "PBEsol": 6.5, "RPBE": 5.7, "spread": 1.9}, "400 °C": {"r²SCAN": 8.5, "PBEsol": 9.6, "RPBE": 9.2, "spread": 1.1}}, "in_r²SCAN": {"start's_distance_from_the_void_Å": 1.3, "at_the_start": {"neighbours": {"Cu": {"count": 3, "shortest_Å": 2.58, "mean_Å": 2.7}, "Zr": {"count": 7, "shortest_Å": 2.8, "mean_Å": 2.95}}, "charge_e": null, "moment_μB": 0.0, "cell's_moment_μB": 0.5, "atoms_near": "Cu -0.77 1.92 -1.53; Cu -0.82 0.96 2.30; Zr 0.50 -0.13 -2.75; Zr 2.04 0.29 1.91; Zr -2.79 0.57 -0.10; Cu -0.64 2.73 0.73; Zr -1.32 -1.75 1.97; Zr 1.25 -2.72 0.09; Zr 1.81 2.34 -0.76; Zr -1.85 -2.42 -1.05; Cu -2.25 0.23 -2.71"}, "host_atoms_displaced_over_1_Å_at_the_start": {"Cu": 2, "Zr": 2}, "rise_in_the_cell's_pressure_on_insertion_GPa": 1.4, "estimated_change_at_a_relaxed_volume_eV": {"solution_energy": -0.09, "barrier": 0.03}, "at_the_top": {"neighbours": {"Cu": {"count": 2, "shortest_Å": 2.52, "mean_Å": 2.65}, "Zr": {"count": 7, "shortest_Å": 2.74, "mean_Å": 2.94}}, "charge_e": null, "moment_μB": 0.0, "cell's_moment_μB": 1.6, "atoms_near": "Cu -0.99 1.64 -1.65; Zr -1.41 1.98 1.27; Cu 1.93 -1.24 -1.56; Zr -0.41 -2.57 -1.07; Zr 2.20 -1.55 1.02; Zr 1.95 1.32 -1.72; Zr -0.19 -0.55 2.92; Cu 0.52 2.95 -0.32; Zr 1.97 1.49 1.89; Zr -2.90 -0.20 -1.19; Cu -1.50 -2.73 1.72"}, "moving_most_across_the_top": "Cu, 3.6 Å from the guest", "at_the_end": {"neighbours": {"Cu": {"count": 3, "shortest_Å": 2.5, "mean_Å": 2.58}, "Zr": {"count": 7, "shortest_Å": 2.84, "mean_Å": 3.01}}, "charge_e": null, "moment_μB": 0.0, "cell's_moment_μB": 0.0}, "jump_Å": 2.26, "neighbours_left_behind": 4, "other_atoms_that_moved_over_1_Å": ["Cu 2.5", "Cu 2.4", "Zr 2.4", "Zr 1.7", "Cu 1.5", "Cu 1.3"], "band": [[0.0, 0.0], [0.0, 0.13], [0.1, 0.09], [0.4, 0.27], [0.7, 0.26], [1.0, 0.17], [1.3, 0.31], [1.7, 0.5], [2.0, 0.57], [2.2, 0.33], [2.3, -0.13]], "other_bands'_tops_eV": ["0.94", "1.46", "1.27 (unfinished)", "1.27 (unfinished)", "1.55 (unfinished)"], "moved_with_spin": false, "rise_in_the_cell's_pressure_from_start_to_top_GPa": -0.27}}], "run_times": ["a search for paths on the learned potential PET-MAD-S 1.6 (101 atoms): 2,767 s on 16 vCPUs (AMD EPYC).", "r²SCAN relaxations and elastic bands in our DFT code, for a guest in a void, 6 runs (101 atoms): 1,232 to 4,307 s each on 16 vCPUs (AMD EPYC, Intel Xeon).", "searches for saddles and their ends with a learned potential, and not DFT, 6 runs (101 atoms): 63 to 186 s each on one shared H100.", "r²SCAN relaxations and elastic bands in our DFT code, for a guest in a void, 7 runs (101 atoms): 45 to 130 s each on one H200.", "searches for lower electronic states, and single points in r²SCAN, PBEsol and RPBE, in our DFT code, 9 runs (100 to 101 atoms): 63 to 314 s each on one H200.", "a search for paths on the learned potential PET-MAD-S 1.6 (101 atoms): 2,648 s on 4 vCPUs (AMD EPYC).", "r²SCAN relaxation of an element's crystal in our DFT code (1 atoms): 6 s on 8 vCPUs (AMD EPYC).", "PBEsol relaxation of an element's crystal in our DFT code (1 atoms): 5 s on 8 vCPUs (AMD EPYC).", "RPBE relaxation of an element's crystal in our DFT code (1 atoms): 6 s on 8 vCPUs (AMD EPYC).", "searches for lower electronic states, and single points in r²SCAN, PBEsol and RPBE, in our DFT code (100 atoms): 48 s on one H100."]}